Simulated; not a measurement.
{"fragment": "SiCl2F", "formula": "SiCl2F", "face": "hexagonal MoSi₂(10-11)", "about": "Part of a network of reactions for the thermal atomic layer deposition of MoSi2 on itself. The slab was cut from the crystal at rev-vdW-DF2's lattice (a = 4.612, c = 6.600 Å), and is 6.8 Å thick, with its lowest 45% of atoms held and Si outermost. In rev-vdW-DF2 it had the lowest surface energy, by only 0.7%, of 24 endings of 6 low-index faces that aren't polar, each in its smallest cell, at chemical potentials midway between those of the film's equilibria with its two neighbouring solids. In rev-vdW-DF2's tests of this slab with Cl, CO and an adatom, a finer k-mesh than the energies' moved an energy of adsorption by up to 0.02 eV (1.5%), a wider cell (where the site was the same) by 0.02 eV (1.3%), and more held layers by 0.03 eV (2.0%), where the percentages are of those energies' mean size. The solid MoSi2 of a cycle's reactions is the usual form, against which this one's static energy is +0.028 eV an atom in rev-vdW-DF2. The film is taken to be this form of the crystal, though it may grow in another, or be amorphous.", "method": "Plane-wave PAW DFT. rev-vdW-DF2 made the structures and vibrations, from starts that learned potentials proposed, and r²SCAN+rVV10, optB88-vdW and RPBE are single points on those structures. optB88-vdW is close kin to rev-vdW-DF2, so their agreement shows little, and RPBE has no dispersion, so it binds large fragments too weakly. A star marks what is adsorbed. Each fragment is alone in its cell on a clean face, where a film that grows is crowded and rough. Energies are electronic, with no zero-point energy unless they say so. The slab is Mo18Si42, with its lowest 27 atoms held, in a cell of 1.07 nm² by 22.5 Å, with a dipole correction. Its k-mesh is 2×2 shifted for structures and 3×3 for energies, which are extrapolated from a Gaussian smearing of 0.2 eV. Each energy had a search for lower electronic states. rev-vdW-DF2's also tested for a magnet, and the other methods have spin only where it found one. Free molecules and solids were relaxed in rev-vdW-DF2 too, in cells and meshes of their own, and each method has one cutoff for them and the slab. Atoms count as bonded within 1.22 times the sum of their covalent radii plus 0.1 Å, and hollows of different stacking aren't told apart. Wavenumbers are with the slab held still, so by the reduced mass the stretch of a bond to one of its atoms is too low, by up to about half where that atom is much the lighter.", "search": "The learned potential PET-MAD relaxed 112 starts, which were made by docking it at random sites. It then tried 64 changes to the lowest. Another learned potential relaxed 144 more starts. DFT relaxed 5 of the proposed structures.", "known_errors": ["Against 9 binding energies of H, O and small molecules on Ru, Rh and Ir, derived from measurements, the mean absolute error was 0.33 eV (29% of the mean size) in rev-vdW-DF2, 0.49 (43%) in r²SCAN+rVV10, 0.33 (29%) in optB88-vdW and 0.29 (25%) in RPBE. In rev-vdW-DF2, all of them were too strong. RPBE's error is mostly that of NH₃ and two alkanes, which it binds too weakly or not at all. In rev-vdW-DF2, 7 differences between them of over 0.2 eV (0.61 on average) were 25% off, and 100% had the right sign. So rev-vdW-DF2 missed our pass mark (0.2 eV and 25%, with differences under 50% off and 85% right in sign). Trends between faces are barely tested. No measured case had a halogen, a precursor or a large ligand, or was on Mo or a compound.", "A random 75 early fragments were searched again, about three times as hard and from another seed. In rev-vdW-DF2 that found a state over 0.1 eV lower (3% of a mean formation energy) in 6 of them, by at most 0.8 eV. The larger ones among them had had about 50 to 65 starts on PET-MAD, where later ones have 112."], "first_starts_that_became_something_else_on_PET-MAD": {"SiClF* + Cl*": 21, "SiCl2* + F*": 6}, "formation_energy_eV": {"reaction": "HF(g) + SiH4(g) + 2 HCl(g) → SiCl2F* + 3.5 H2(g)", "rev-vdW-DF2": -3.58, "r²SCAN+rVV10": -3.73, "optB88-vdW": -3.68, "RPBE": -2.42, "range": "1.31 eV, 39% of their mean size (0.15 eV without RPBE)", "signs": "agree"}, "in_rev-vdW-DF2": {"bonded": "Si to 1 Mo", "bonds_to_the_slab_Å": {"Si2–Mo(s)": [2.56]}, "own_bonds_Å": {"F1–Si2": 1.65, "Si2–Cl3": 2.13, "Si2–Cl4": 2.09}, "bader_charge_e": -0.41, "bader_charges_e": {"F1": -0.87, "Si2": 1.92, "Cl3": -0.73, "Cl4": -0.74}, "work_function_eV": {"clean": 5.07, "with_it": 5.65}, "d_band_centre_of_the_bonded_atoms_when_clean_eV": -0.1, "largest_move_of_a_slab_atom_Å": 0.15, "wavenumbers_cm-1": "38 42 53 117 122 162 182 244 303 428 496 721", "poses_and_their_eV_above_it_on_the_structures_mesh": [["Si to 1 Mo", 0.0], ["F to 1 Si; Si to 1 Mo and 1 Si", 0.05], ["Si to 1 Si", 0.14], ["Si to 1 Si; Cl to 1 Mo", 0.29]], "structure_Å": "F1 0.00 0.00 1.93; Si2 -1.53 -0.27 1.38; Cl3 -1.72 -2.26 2.14; Cl4 -2.64 0.85 2.76; Mo(s) -1.79 0.21 -1.12"}, "run_times": ["a search for a fragment's poses with the learned potential PET-MAD (64 atoms): 383 s on 16 vCPUs (AMD EPYC).", "relaxations with a learned potential, and not DFT (64 atoms): 21 s on one shared H100.", "rev-vdW-DF2 relaxation of a slab, 6 runs (60 to 64 atoms): 35 to 196 s each on 16 vCPUs (AMD EPYC, Intel Xeon).", "rev-vdW-DF2 single point on a slab, with a search for lower electronic states, 4 runs (60 to 64 atoms): 17 to 202 s each on 16 vCPUs (AMD EPYC, Intel Xeon).", "r²SCAN+rVV10 single point on a slab, with a search for lower electronic states, 2 runs (60 to 64 atoms): 61 to 104 s each on 16 vCPUs (AMD EPYC, Intel Xeon).", "optB88-vdW single point on a slab, with a search for lower electronic states, 2 runs (60 to 64 atoms): 101 to 134 s each on 16 vCPUs (Intel Xeon).", "RPBE single point on a slab, with a search for lower electronic states, 2 runs (60 to 64 atoms): 13 to 34 s each on 16 vCPUs (AMD EPYC, Intel Xeon).", "rev-vdW-DF2 force constants of an adsorbate by finite differences in the DFT code (64 atoms): 190 s on 16 vCPUs (AMD EPYC)."]}